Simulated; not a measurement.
{"formula": "SrCa3Au2", "space_group": "C2/m", "property": "orbital make-up of the electronic states", "method": {"name": "r²SCAN, with Löwdin's projections of the states", "program": "our DFT code", "known_error": "In our tests on 61 crystals, our DFT code and VASP agreed within 0.05 eV on a centre and 1 point on a share nine times in ten, but another choice of orbitals often changes a share by 10 to 60% of itself, and typically moves a centre by 0.1 eV, or by 0.3 for an early metal's d and 0.7 for a metal's p."}, "notes": ["Our DFT code projects the states on free atoms' orbitals, made orthogonal by Löwdin's method, and our own script averages over energy, so counts and shares are approximate.", "A shell's centre is the mean energy of the middle 80% of its filled states, over all its element's atoms, and its marks are the means around their 10% and 90% points. Its count includes its share of the bonds, so a formally empty shell has one too.", "Energies are from the Fermi level, and states are counted down to −12 eV. A shell may have gaps between its marks, so its centre is a mean and needn't be a level. Weight in a distant band can pull a mark far out, and the centre too.", "Densities of states are of both spins, and are converged to about 5%, except beside narrow peaks and in dips. Those at the Fermi level are averaged over about 0.1 eV, so beside a steep edge they take in its tail.", "The rest of the states lies in shells that aren't named, such as most elements' outer s, or in no orbital, as between the atoms. Most metals' empty p shells aren't projected on, so their neighbours' counts and shares take in part of that weight.", "The empty d shells of Sr and Ca are projected on for the shares, and not for the counts.", "The d shells of Sr and Ca are wide enough to take in part of the neighbours' states, so their weight at the Fermi level can be too high.", "These states are calculated without spin–orbit coupling, which would split Au 5d."], "caution": "The crystal's structure or ground state is in some doubt; see the notes after the results.", "structure": {"cell": {"a": 18.721, "b": 4.113, "c": 10.46, "beta": 107.73}, "sites": [["Sr", "4i", 0.1117, 0, 0.1345], ["Ca", "4i", 0.0358, 0, 0.6804], ["Ca", "4i", 0.3136, 0, 0.1309], ["Ca", "4i", 0.3341, 0, 0.5032], ["Au", "4i", 0.2417, 0, 0.7135], ["Au", "4i", 0.4722, 0, 0.1167]], "relaxed_in": "r²SCAN", "starting_structure": "a calculated one from the Alexandria database"}, "values": {"filled_shells": {"Au 5d": {"electrons_per_atom": 9.9, "centre_eV": -4.74, "lower_mark_eV": -5.2, "upper_mark_eV": -4.4}}, "states_at_the_fermi_level_per_eV_per_atom": 0.67, "mean_states_per_eV_per_atom_in_ranges_from_the_fermi_level": {"−1.5 to 0 eV": 0.49, "−0.3 to 0 eV": 0.63, "0 to 0.3 eV": 0.73, "0 to 1.5 eV": 0.92}, "shares_at_the_fermi_level_percent": {"Ca 3d": 42, "Sr 4d": 17, "Au 5d": 2, "the rest": 39}, "states_at_the_fermi_level_per_eV_per_atom_of_its_element": {"Sr 4d": 0.69, "Ca 3d": 0.56, "Au 5d": 0.034}}, "ground_state": {"method": "r²SCAN", "program": "our DFT code", "energy_above_hull_meV_per_atom": 57, "magnetic_order": "none"}, "notes_on_the_results": {"notes": ["Within 1.5 eV of the Fermi level the density of states, per eV and atom and averaged over about 0.1 eV, is highest (1.09) at +0.90 eV. Within 1.5 eV of the Fermi level it is lowest (0.31) at −0.90 eV.", "The remaining notes are on the crystal's structure and ground state.", "The crystal's relaxation moved far from the starting structure.", "Another structure of this formula, one built by analogy with a form of SrCa₃Cd₂, in space group Pmc2_1, lies 46 meV per atom below the crystal."]}, "run_times": {"this_property": ["Our DFT code, r²SCAN single point with density of states, 2 runs (12 atoms, 324 k-points, 1,792-point k-mesh for the density of states): 63 s to 2.6 min each on 16 vCPUs.", "Of these, the runs added for the analysis of the shells (methods run: r²SCAN) used 17 vCPU-minutes.", "Of these, the runs added for the analysis of the Fermi level (methods run: r²SCAN) used 42 vCPU-minutes.", "A calculation may also rest on runs that weren't added for it."]}}